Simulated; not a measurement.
{"formula": "LaSe", "space_group": "Fm-3m", "property": "relaxed structure and ground state", "method": {"name": "r²SCAN0", "program": "dft", "in_general": "The crystal is relaxed with density functional theory in a plane-wave PAW code, using r²SCAN0, a hybrid of r²SCAN with a quarter of exact exchange, with spin. DFT starts from a learned potential's guess (PET-MAD or PET-OMat) where that lies near the starting structure, and from the starting structure too where the guess goes far. A few collinear magnetic orders are tried wherever a moment survives, and the relaxation keeps the starting symmetry unless such an order lowers it. All this is at 0 K, for perfectly ordered crystals, without zero-point energy, spin–orbit coupling, a Hubbard U or long-range dispersion forces. Here r²SCAN relaxes each crystal first and searches its magnetic orders. r²SCAN0 then relaxes it again on a coarser k-mesh, and its energy is corrected to the usual mesh by the change that r²SCAN shows between the two. In HSE06, where we tested it, that leaves an error of about 2 meV per atom in an insulator, and up to 20 in a metal. Where both functionals give a crystal no moments and a gap of over 0.15 eV, and r²SCAN shows that the coarser mesh displaces its structure, that is corrected in the same way."}, "notes": ["r²SCAN0 began from r²SCAN's result, and ran on a coarser k-mesh. Its energy is corrected to the usual mesh by the change that r²SCAN shows between the two, which in a metal leaves it uncertain by 5 to 20 meV per atom."], "values": {"volume_Å3_per_atom": 28.18, "density_g_per_cm3": 6.42, "formation_energy_eV_per_atom": -2.37, "band_gap_eV": 0.0, "magnetic_order": "none"}, "structure": {"cell": {"a": 6.087}, "sites": [["La", "4a", 0, 0, 0], ["Se", "4b", 0.5, 0.5, 0.5]], "relaxed_in": "r²SCAN0", "starting_structure": "a measured one from the Crystallography Open Database", "before_relaxation": {"space_group": "Fm-3m", "cell": {"a": 6.044}, "sites": [["La", "4a", 0, 0, 0], ["Se", "4b", 0.5, 0.5, 0.5]]}}, "measured": ["Measured at an unlisted temperature: a = 6.044 Å (Inorganic Materials (USSR) 5, 217, 1969; COD 1539378). The relaxed volume is 2.1% larger."], "notes_on_the_results": {"notes": ["Relaxed LaSe: space group Fm-3m, 2 atoms in the primitive cell, 28.18 Å³ per atom, 6.42 g/cm³", "Neighbours: La has 6 Se at 3.04 Å [LaSe₆ octahedron]. Se has 6 La at 3.04 Å.", "Formation energy: −2.370 eV per atom, from double hcp La (space group P6_3/mmc) and trigonal Se (space group P3_121).", "Magnetism: no moments. No lower state with moments came from a search in r²SCAN. r²SCAN0 wasn't started with opposed spins, with which it often opens a gap in a salt whose d levels are partly filled. So such a state may lie lower.", "r²SCAN had relaxed the crystal to 28.46 Å³ per atom.", "Band gap (r²SCAN0): none, so it is a metal."]}, "run_times": {"this_calculation": ["r²SCAN single point, 6 runs (2 atoms): from 2 s (9×9×9 k-mesh) to 5 s (1,024 k-points, spin-polarised, light settings) on 4 vCPUs, summing to 22 s.", "r²SCAN relaxation, 2 runs (2 atoms, 4 steps): 10 s (12×12×12 k-mesh) and 11 s (16×16×16 k-mesh) on 4 vCPUs.", "r²SCAN+U single point, 10 runs: from 3 s (2 atoms, 1,024 k-points, light settings) to 51 s (4 atoms, 512 k-points, spin-polarised, light settings) on 4 vCPUs (Intel Xeon), summing to 3.0 min.", "r²SCAN0 relaxation (2 atoms, 9×9×9 k-mesh, 4 steps): 93 s on 16 vCPUs (AMD EPYC).", "Together these used 40 vCPU-minutes."]}}